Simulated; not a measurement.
{"formula": "Ce(AsO4)Cl", "space_group": "C2/m", "property": "effective masses", "method": {"name": "r²SCAN without spin–orbit coupling or phonons, as the bare bands' conductivity masses, averaged over each edge's carriers at 300 K", "program": "The DFT code and BoltzTraP2 26.3.1"}, "notes": ["A carrier's mass is the harmonic mean over directions.", "The distance to the next band is the least at one k-point, among the states within 0.1 eV of the edge.", "A density-of-states mass gives the effective density of states at 300 K, and can lie under the conductivity mass where a band isn't parabolic.", "Values are capped at 50 mₑ. A heavier mass is only rough, and the interpolation's noise can make it far too light.", "Coordinates of k are in the reciprocal axes of the conventional cell.", "The remaining notes are on the crystal's structure and ground state.", "The gap in r²SCAN is typically 20 to 30% too narrow, by our tests."], "caution": "Some of these results are doubtful; see the notes after them.", "structure": {"cell": {"a": 10.049, "b": 7.061, "c": 6.727, "beta": 105.72}, "sites": [["Ce", "4i", 0.2353, 0, 0.1406], ["As", "4i", 0.3635, 0, 0.7305], ["O", "4i", 0.2808, 0, 0.4797], ["O", "4i", 0.4656, 0, 0.2295], ["O", "8j", 0.1906, 0.3172, 0.1449], ["Cl", "4i", 0.0198, 0, 0.77]], "relaxed_in": "r²SCAN", "starting_structure": "a calculated one from the Alexandria database"}, "values": {"electron_mass_mₑ": "over 50", "electron_masses_by_direction_mₑ": {"at 22° from c": "over 50", "along [101]": "over 50", "along b": "over 50"}, "electron_density_of_states_mass_mₑ": 38, "effective_density_of_conduction_states_at_300_K_per_cm3": 5.9e+21, "conduction_bottom_at": "Γ", "distance_to_the_next_conduction_band_eV": 0.0, "hole_mass_mₑ": 2.0, "hole_masses_by_direction_mₑ": {"along c": 0.66, "normal to the bc plane": "over 50", "along b": "over 50"}, "hole_density_of_states_mass_mₑ": 9.2, "effective_density_of_valence_states_at_300_K_per_cm3": 7e+20, "valence_top_at": "Γ", "distance_to_the_next_valence_band_eV": 0.12}, "ground_state": {"method": "r²SCAN", "program": "dft", "energy_above_hull_meV_per_atom": 0, "magnetic_order": "none"}, "notes_on_the_results": {"notes": ["Electrons, whose edge lies at Γ: 82 mₑ at 22° from c, 140 along [101] and 250 along b, with a harmonic mean of 130. Their density-of-states mass, with all bands and valleys, is 38.2 mₑ. At the edge's own wavevector, the next band lies 0.08 eV higher. Among the states within 0.1 eV of the edge, that vertical distance falls to zero.", "Holes, whose edge lies at Γ: 0.66 mₑ along c, 110 normal to the bc plane and 170 along b, with a harmonic mean of 1.95. Their density-of-states mass, with all bands and valleys, is 9.19 mₑ. At the edge's own wavevector, the next band lies 0.28 eV lower. Among the states within 0.1 eV of the edge, that vertical distance falls to about 0.12 eV.", "With spin–orbit coupling the conduction bottom is at the zone-boundary point k = (1, 0, −0.5), so the electrons' masses may differ from these.", "The gap of these bands, 1.36 eV, is well under HSE06's with spin–orbit coupling, 2.34, so their edges may be other states than the real ones, or have other shapes.", "The conduction band may be cerium's 4f, which r²SCAN misplaces."], "on_the_method": {"known_error": "We have no test on bands as narrow as its electrons', whose masses depend strongly on the functional, and whose real carriers often hop as small polarons."}}, "run_times": {"this_property": ["r²SCAN single point with band energies, 5 runs (14 atoms, 48 k-points): from 5 s (bands at 72 k-points) to 48 s (bands at 320 k-points) on 16 vCPUs, summing to 1.8 min.", "r²SCAN single point with band energies (14 atoms, 48 k-points, bands at 1 k-point): 11 s on 4 vCPUs (Intel Xeon).", "BoltzTraP2, band interpolation and Boltzmann transport (14 atoms, 18 bands, 592 irreducible k-points): 13 s on 4 vCPUs (AMD EPYC).", "Together these used 30 vCPU-minutes."]}}